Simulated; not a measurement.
{"formula": "Ni3O2(BO3)", "space_group": "P2/m", "property": "orbital make-up of the electronic states", "method": {"name": "r²SCAN+U (U = 2.4 eV on Ni), with Löwdin's projections of the states", "program": "our DFT code", "known_error": "In our tests on eleven compounds of Cr to Ni, VASP's U, which acts on other orbitals than our DFT code's, gave the d states 1 to 9 points more of the valence edge, in one made the lowest empty state another band's, and moved the d states' centre up by up to 0.4 eV and the anion's p down by up to 0.6 in the five where those were compared, while another choice of orbitals often changes a share by 10 to 60% of itself."}, "notes": ["Our DFT code projects the states on free atoms' orbitals, made orthogonal by Löwdin's method, and our own script averages over energy, so counts and shares are approximate.", "A shell's centre is the mean energy of the middle 80% of its filled states, over all its element's atoms, and its marks are the means around their 10% and 90% points. Its count includes its share of the bonds, so a formally empty shell has one too.", "What a shell has below the lowest energy that is counted, as in the 2s bands of N, O and F, is left out, so its count can be short.", "Energies are from the Fermi level, and states are counted down to −12 eV. A shell may have gaps between its marks, so its centre is a mean and needn't be a level. Weight in a distant band can pull a mark far out, and the centre too.", "The U lowers the filled states of the shell that it acts on and raises the empty ones, so these figures depend on its size.", "Densities of states are of both spins, and are converged to about 5%, except beside narrow peaks and in dips. Those at the Fermi level are averaged over about 0.1 eV, so beside a steep edge they take in its tail.", "The rest of the states lies in shells that aren't named, such as most elements' outer s, or in no orbital, as between the atoms. Most metals' empty p shells aren't projected on, so their neighbours' counts and shares take in part of that weight.", "The remaining notes are on the crystal's structure and ground state.", "r²SCAN+U can choose the wrong magnetic order, or give one to a crystal that really has none."], "caution": "The crystal's structure or ground state is in some doubt; see the notes after the results.", "values": {"filled_shells": {"Ni 3d": {"electrons_per_atom": 8.2, "centre_eV": -3.14, "lower_mark_eV": -5.9, "upper_mark_eV": -1.4}, "B 2p": {"electrons_per_atom": 1.0, "centre_eV": -5.73, "lower_mark_eV": -7.2, "upper_mark_eV": -2.7}, "O 2p": {"electrons_per_atom": 5.1, "centre_eV": -3.95, "lower_mark_eV": -7.1, "upper_mark_eV": -1.1}}, "states_at_the_fermi_level_per_eV_per_atom": 0.26, "mean_states_per_eV_per_atom_in_ranges_from_the_fermi_level": {"−1.5 to 0 eV": 0.49, "−0.3 to 0 eV": 0.31, "0 to 0.3 eV": 0.13, "0 to 1.5 eV": 0.074}, "shares_at_the_fermi_level_percent": {"O 2p": 68, "Ni 3d": 29, "the rest": 2}, "states_at_the_fermi_level_per_eV_per_atom_of_its_element": {"Ni 3d": 0.23, "B 2p": 0.006, "O 2p": 0.32}}, "structure": {"cell": {"a": 5.309, "b": 2.953, "c": 10.512, "beta": 95.16}, "sites": [["Ni", "1a", 0, 0, 0], ["Ni", "1c", 0, 0, 0.5], ["Ni", "1d", 0.5, 0, 0], ["Ni", "1h", 0.5, 0.5, 0.5], ["Ni", "2n", 0.2099, 0.5, 0.7766], ["B", "2m", 0.2962, 0, 0.2623], ["O", "2m", 0.0596, 0, 0.1973], ["O", "2m", 0.3154, 0, 0.3936], ["O", "2m", 0.4881, 0, 0.801], ["O", "2n", 0.1766, 0.5, 0.5881], ["O", "2n", 0.2448, 0.5, 0.97]], "relaxed_in": "r²SCAN+U (U = 2.4 eV on Ni)", "starting_structure": "a guess, made by putting other elements into another crystal's structure, and relaxing or resizing it with learned potentials"}, "ground_state": {"method": "r²SCAN+U", "program": "our DFT code", "energy_above_hull_meV_per_atom": 0, "magnetic_order": "ferromagnetic", "kind_of_order_is_decided_in_this_method": false}, "notes_on_the_results": {"notes": ["Within 1.5 eV of the Fermi level the density of states, per eV and atom and averaged over about 0.1 eV, is highest (1.20) at the lower end of that range. Within 1.5 eV of the Fermi level it is lowest (0.000) at the upper end of that range.", "The remaining notes are on the crystal's structure and ground state.", "The magnetic order is undecided, since the lowest states are too close to rank with confidence.", "The electrons with a U may settle in several states, and this is the lowest that a search found in this cell.", "The crystal comes out as a metal with its U, which suits insulators: a U favours moments, and an order of charges or orbitals that would open a gap can be missed."]}, "run_times": {"this_property": ["Our DFT code, r²SCAN+U single point with density of states (18 atoms, 336 k-points, 2,002-point k-mesh for the density of states, spin-polarised): 2.0 min on 16 vCPUs (AMD EPYC)."]}}